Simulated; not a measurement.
{"formula": "Pt5Zn2Al", "space_group": "Pbam", "property": "Bader charges", "method": {"name": "r²SCAN, with Bader's analysis of the density", "program": "our DFT code", "known_error": "In our tests on over 100 crystals, our DFT code's and VASP's mean charges of an element differed by 0.01 e in the median, and by about 0.3 e at most, in perchlorates, where our DFT code's match a calculation with all the electrons."}, "notes": ["Sites are numbered by element in the order of the structure's list, and are given only where an element's atoms differ by 0.05 e or more.", "A Bader charge is not an oxidation state: in a salt it's usually smaller, and in an alloy it also counts how the atoms share the space.", "Our own script averages the atoms' charges, and gives any maximum of the density on a bond between two like atoms of a non-metal or metalloid to those atoms.", "Electrons between the atoms, as in an electride, count as an atom's unless the density has a maximum there.", "The values leave out spin–orbit coupling."], "values": {"mean_charges_e": {"Pt": -0.74, "Zn": 0.75, "Al": 2.21}, "charges_of_unlike_sites_e": {"Pt1": -0.68, "Pt2": -0.63, "Pt3": -0.89}, "mean_basin_volumes_Å3": {"Pt": 18.4, "Zn": 9.8, "Al": 4.6}}, "structure": {"cell": {"a": 5.418, "b": 10.655, "c": 4.021}, "sites": [["Pt", "2a", 0, 0, 0], ["Pt", "4g", 0.0688, 0.2634, 0], ["Pt", "4h", 0.1958, 0.607, 0.5], ["Zn", "4h", 0.1821, 0.8611, 0.5], ["Al", "2c", 0, 0.5, 0]], "relaxed_in": "r²SCAN", "starting_structure": "a calculated one from the Alexandria database"}, "ground_state": {"method": "r²SCAN", "program": "our DFT code", "energy_above_hull_meV_per_atom": 12, "magnetic_order": "none"}, "run_times": {"this_property": ["Our DFT code, r²SCAN single point with Bader charges (16 atoms, 378 k-points): 20 s on 16 vCPUs (AMD EPYC)."]}}